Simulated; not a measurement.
{"formula": "Mg3IrPd2In3", "space_group": "P-62m", "property": "orbital make-up of the electronic states", "method": {"name": "r²SCAN, with Löwdin's projections of the states", "program": "our DFT code", "known_error": "In our tests on 61 crystals, our DFT code and VASP agreed within 0.05 eV on a centre and 1 point on a share nine times in ten, but another choice of orbitals often changes a share by 10 to 60% of itself, and typically moves a centre by 0.1 eV, or by 0.3 for an early metal's d and 0.7 for a metal's p."}, "notes": ["Our DFT code projects the states on free atoms' orbitals, made orthogonal by Löwdin's method, and our own script averages over energy, so counts and shares are approximate.", "A shell's centre is the mean energy of the middle 80% of its filled states, over all its element's atoms, and its marks are the means around their 10% and 90% points. Its count includes its share of the bonds, so a formally empty shell has one too.", "Energies are from the Fermi level, and states are counted down to −12 eV, or −17 for In 5s and In 5p. A shell may have gaps between its marks, so its centre is a mean and needn't be a level. Weight in a distant band can pull a mark far out, and the centre too.", "Densities of states are of both spins, and are converged to about 5%, except beside narrow peaks and in dips. Those at the Fermi level are averaged over about 0.1 eV, so beside a steep edge they take in its tail.", "The rest of the states lies in shells that aren't named, such as most elements' outer s, or in no orbital, as between the atoms. Most metals' empty p shells aren't projected on, so their neighbours' counts and shares take in part of that weight.", "These states are calculated without spin–orbit coupling, which would split In 5p and Ir 5d."], "structure": {"cell": {"a": 7.658, "c": 3.276}, "sites": [["Mg", "3f", 0.383, 0, 0], ["Ir", "1a", 0, 0, 0], ["Pd", "2d", "1/3", "2/3", 0.5], ["In", "3g", 0.7147, 0, 0.5]], "relaxed_in": "r²SCAN", "starting_structure": "a calculated one from the Alexandria database"}, "values": {"filled_shells": {"Ir 5d": {"electrons_per_atom": 8.3, "centre_eV": -2.57, "lower_mark_eV": -4.5, "upper_mark_eV": -1.2}, "Pd 4d": {"electrons_per_atom": 9.5, "centre_eV": -3.02, "lower_mark_eV": -4.1, "upper_mark_eV": -2.0}, "In 5s": {"electrons_per_atom": 1.3, "centre_eV": -5.97, "lower_mark_eV": -8.4, "upper_mark_eV": -1.5}, "In 5p": {"electrons_per_atom": 2.6, "centre_eV": -3.22, "lower_mark_eV": -6.5, "upper_mark_eV": -0.5}}, "states_at_the_fermi_level_per_eV_per_atom": 0.34, "mean_states_per_eV_per_atom_in_ranges_from_the_fermi_level": {"−1.5 to 0 eV": 0.41, "−0.3 to 0 eV": 0.4, "0 to 0.3 eV": 0.35, "0 to 1.5 eV": 0.32}, "shares_at_the_fermi_level_percent": {"In 5p": 40, "Ir 5d": 22, "Pd 4d": 8, "In 5s": 7, "the rest": 24}, "states_at_the_fermi_level_per_eV_per_atom_of_its_element": {"Ir 5d": 0.67, "Pd 4d": 0.12, "In 5s": 0.075, "In 5p": 0.41}}, "ground_state": {"method": "r²SCAN", "program": "our DFT code", "energy_above_hull_meV_per_atom": 57, "magnetic_order": "none"}, "notes_on_the_results": {"notes": ["Within 1.5 eV of the Fermi level the density of states, per eV and atom and averaged over about 0.1 eV, is highest (0.49) at −0.55 eV. Within 1.5 eV of the Fermi level it is lowest (0.24) at +0.65 eV."]}, "run_times": {"this_property": ["Our DFT code, r²SCAN single point with density of states (9 atoms, 396 k-points, 2,000-point k-mesh for the density of states): 22 s on 16 vCPUs (AMD EPYC)."]}}